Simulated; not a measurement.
{"formula": "RhV2Se4", "space_group": "C2/m", "property": "Bader charges", "method": {"name": "r²SCAN, with Bader's analysis of the density", "program": "our DFT code", "known_error": "In our tests on over 100 crystals, our DFT code's and VASP's mean charges of an element differed by 0.01 e in the median, and by about 0.3 e at most, in perchlorates, where our DFT code's match a calculation with all the electrons."}, "notes": ["Sites are numbered by element in the order of the structure's list, and are given only where an element's atoms differ by 0.05 e or more.", "A Bader charge is not an oxidation state: in a salt it's usually smaller, and in an alloy it also counts how the atoms share the space.", "Our own script averages the atoms' charges, and gives any maximum of the density on a bond between two like atoms of a non-metal or metalloid to those atoms.", "Electrons between the atoms, as in an electride, count as an atom's unless the density has a maximum there.", "The remaining notes are on the crystal's structure and ground state.", "Without a U, r²SCAN can turn an insulating sulfide or selenide with moments into a metal, as r²SCAN did GaV₄S₈ in our tests, though most such metals had no gap in HSE06 either.", "r²SCAN can give a metal moments that are too large, or that the real one lacks, and can choose the wrong order."], "caution": "The crystal's structure or ground state is in some doubt; see the notes after the results.", "values": {"mean_charges_e": {"Rh": 0.32, "V": 1.31, "Se": -0.73}, "charges_of_unlike_sites_e": {"Se1": -0.78, "Se2": -0.69}, "mean_basin_volumes_Å3": {"Rh": 15.4, "V": 10.6, "Se": 23.6}}, "structure": {"cell": {"a": 12.921, "b": 3.592, "c": 6.288, "beta": 116.13}, "sites": [["Rh", "2a", 0, 0, 0], ["V", "4i", 0.2613, 0, 0.3037], ["Se", "4i", 0.1099, 0, 0.4436], ["Se", "4i", 0.365, 0, 0.0223]], "relaxed_in": "r²SCAN", "starting_structure": "a calculated one, made by putting other elements into a structure from the Materials Project or the Crystallography Open Database and relaxing it with the learned potential PET-OMat"}, "ground_state": {"method": "r²SCAN", "program": "our DFT code", "energy_above_hull_meV_per_atom": 42, "magnetic_order": "antiferromagnetic"}, "notes_on_the_results": {"notes": ["The remaining notes are on the crystal's structure and ground state.", "In its magnetic order, a distortion strains the crystal by up to 0.3% and shifts atoms by up to 0.04 Å, which is averaged out in the structure that is given."]}, "run_times": {"this_property": ["Our DFT code, r²SCAN single point with Bader charges (14 atoms, 336 k-points, spin-polarised): 73 s on 16 vCPUs (AMD EPYC)."]}}